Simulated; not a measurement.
{"formula": "Y2CrZnAs2O2", "space_group": "P-4m2", "property": "magnetic ground state among collinear orders", "method": {"name": "r²SCAN", "program": "dft", "known_error": "On metals of V to Ni other than oxides and halides in our tests, it told rightly whether a magnet has a net moment or is an antiferromagnet in 82 of 96, made strong magnets' net moments 14% too large on average, and gave moments to 13 of 22 that have no magnetic order. Its competing phases and elements may have used any of our builds. Put on one zero, their energies agreed within 0.13 meV per atom in nine of ten, but about one magnetic run in fifty ended in another state."}, "notes": ["The moments are spins alone, and a site's is that within a sphere whose radius is about 0.4 of its atom's shortest bond.", "The polarisation is averaged over about 0.1 eV.", "r²SCAN can give a metal moments that are too large, or that the real one lacks, and can choose the wrong order."], "caution": "Some of these results are doubtful; see the notes after them.", "values": {"magnetic_order": "ferromagnetic", "kind_of_order_is_decided_in_this_method": false, "net_moment_μB_per_formula_unit": 4.0, "magnetisation_T": 0.34, "site_moments_μB": {"Cr": 3.37, "As": -0.04}, "spin_polarisation_at_fermi_level_percent": 100, "whole_band_gap_of_the_insulating_spin_eV": 1.6, "list_of_orders": [{"order": "parallel spins", "energy_meV_per_magnetic_atom": 0}, {"order": "spins opposed in none of the Cr–Cr pairs at 3.94 Å and all at 8.90 Å", "energy_meV_per_magnetic_atom": 2.3}, {"order": "spins opposed in 1/4 of the Cr–Cr pairs at 3.94 Å and all at 8.90 Å", "energy_meV_per_magnetic_atom": 20}, {"order": "spins opposed in half of the Cr–Cr pairs at 3.94 Å and all at 8.90 Å", "energy_meV_per_magnetic_atom": 33}, {"order": "spins opposed in all of the Cr–Cr pairs at 3.94 Å and all at 8.90 Å", "energy_meV_per_magnetic_atom": 230}]}, "structure": {"cell": {"a": 3.936, "c": 8.897}, "sites": [["Y", "2g", 0, 0.5, 0.3785], ["Cr", "1a", 0, 0, 0], ["Zn", "1b", 0.5, 0.5, 0], ["As", "2g", 0, 0.5, 0.8193], ["O", "1c", 0.5, 0.5, 0.5], ["O", "1d", 0, 0, 0.5]], "relaxed_in": "r²SCAN", "starting_structure": "a calculated one from the Open Quantum Materials Database"}, "ground_state": {"method": "r²SCAN", "program": "dft", "energy_above_hull_meV_per_atom": 43}, "notes_on_the_results": {"notes": ["By their coarse meshes of k-points, the list's energies can be several meV off.", "The magnetic order is undecided, since the lowest states are too close to rank with confidence. One of them has opposed spins and no net moment, and the values are for another.", "This is the lowest state found from seven collinear starts. The list's distances and energies, per Cr, are from rougher runs with fewer k-points, on the structure relaxed from parallel spins. With the full k-points, and relaxed only where that promised a gain, the best other state lies 2.4 meV per Cr higher. The list leaves out further states, from +39 up.", "It is a half-metal, with its gap in the minority spin."]}}